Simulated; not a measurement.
{"formula": "Sr3Pd2P4", "space_group": "C2/m", "property": "plasma frequency and Fermi velocity", "method": {"name": "r²SCAN", "program": "The DFT code and BoltzTraP2 26.3.1", "known_error": "In our tests on 28 metals, its plasma frequencies missed the measured ones by 13% in the median and were mostly too high, most of all in the magnets Fe and FeSn, at 1.7 and 2.6 times the measured."}, "notes": ["BoltzTraP2 interpolated the bands from 771 irreducible k-points. The sums over the Fermi surface are at 300 K, without spin–orbit coupling. The plasma frequency is Drude's, unscreened. All electrons are taken to have one mean free path λ, which isn't calculated. Correlations that make electrons heavier are left out."], "structure": {"cell": {"a": 11.267, "b": 4.184, "c": 8.284, "beta": 96.72}, "sites": [["Sr", "2a", 0, 0, 0], ["Sr", "4i", 0.3349, 0, 0.3321], ["Pd", "4i", 0.388, 0, 0.7226], ["P", "4i", 0.0532, 0, 0.3922], ["P", "4i", 0.2777, 0, 0.9461]], "relaxed_in": "r²SCAN", "starting_structure": "a calculated one from the Alexandria database"}, "values": {"plasma_frequency_eV": 3.17, "rms_fermi_velocity_1e5_m_per_s": 4.82, "resistivity_times_mean_free_path_1e-16_ohm_m2": 27.7, "lowest_plasma_frequency_eV": 1.49, "highest_plasma_frequency_eV": 4.49, "resistivity_times_mean_free_path_along_best_axis_1e-16_ohm_m2": 16.5, "resistivity_times_mean_free_path_along_worst_axis_1e-16_ohm_m2": 75.9}, "ground_state": {"method": "r²SCAN", "program": "dft", "energy_above_hull_meV_per_atom": 0, "magnetic_order": "none"}, "notes_on_the_results": {"notes": ["The plasma frequency is 4.49 eV along b, 2.80 at 3° from [10−1] and 1.49 at 14° from [101], with a root mean square of 3.17. On their own k-mesh, these sums have 0.36 states per eV and atom at the Fermi level.", "The resistivity times λ is 16.5 × 10⁻¹⁶ Ω m² along b, 29.0 at 2° from [10−1] and 75.9 at 19° from [101], with a harmonic mean of 27.7."]}, "run_times": {"this_property": ["r²SCAN single point with band energies, 5 runs (9 atoms, 240 k-points): from 11 s (bands at 112 k-points) to 19 s (bands at 771 k-points) on 16 vCPUs (AMD EPYC), summing to 75 s.", "BoltzTraP2, band interpolation and Boltzmann transport, 3 runs (9 atoms, 3 bands): from 2 s (112 irreducible k-points) to 4 s (771 irreducible k-points) on 4 vCPUs (AMD EPYC), summing to 9 s.", "Together these used 21 vCPU-minutes."]}}